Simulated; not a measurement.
{"material": "NbS on GaN(000-1)", "family": "contacts to nitride semiconductors", "design": {"semiconductor": "GaN", "face": "(000-1)", "contact": "NbS"}, "name": "NbS on GaN(000-1)", "semiconductor": "GaN", "semiconductor_face": "(000-1)", "contact": "NbS", "contact_structure": "relaxed from COD 1539266", "contact_space_group": "P6_3/mmc", "spin": "none, so any magnetic order is left out", "terminating_element": null, "segregated_element": null, "method": "Periodic cells of alternating semiconductor and contact, each with two interfaces and its own orientation of the contact, which takes the strain. The learned potential PET-MAD chose each cell's endings and arrangement. Our DFT code then relaxed all but the semiconductor's middle in r²SCAN (PAW, 480 eV). A barrier joins r²SCAN's Fermi level to the bulk's HSE06 band edges through the electrostatic potential in that middle, with spin–orbit coupling in the valence edge. It is the named face's, and the interface energy is the mean of that face's and the opposite one's. The interface energy is against the bulk semiconductor and the strained contact, whose strain energy is the learned potential's, at the chemical potentials given, which are in the middle of any range that is left free, and against the pure element for any added atoms. That with no reservoir has each cell at the potentials that favour it least, of those that the two crystals allow. A relaxation has settled once its forces are under 0.12 eV/Å and the next step promises under 0.03 eV, or once they are under 0.35 eV/Å and two steps have gained under 0.03 eV.", "check_against_measurements": {"summary": "This method failed its comparison with measurements on such contacts. Against published electron barriers of 13 contacts on GaN and AlN, it was 1.16 eV off (root mean square), though studies of n-type and p-type layers differ by more than that among themselves. Within one study, the difference between two contacts was 1.00 eV off, which is worse than the 0.42 eV of predicting none. AlGaN₂, BN, most compounds and interface energies are unchecked. That comparison came before the search was made to favour stoichiometric faces, and a rerun of most of its cases was still worse than predicting none. The calculated gaps of GaN and AlN are 3.15 and 5.61 eV, against a measured 3.43 (Liu et al., MRS Proceedings) and 6.02 (Physical Review B 82, 075208, 2010). So these values are this method's, and aren't known to be a real contact's.", "properties": {}}, "notes": ["on this polar face the barrier is rough, as the potential's slope in the semiconductor's middle is followed in a straight line to the face", "every interface is clean and at 0 K; the search lets the outer 3 to 4 Å of each crystal mix, which for a reactive metal can take up most or all of the contact, as that may be only 11 Å thick", "the search is short and can miss the lowest arrangement, and the barriers have no image lowering or band bending", "the k-mesh is shifted to leave out the zone's centre, so states at a band's very edge aren't sampled; a negative barrier means that the Fermi level lies in the band, and its size is rough", "VASP supplied the band edges' small steps from the k-mesh to the true extrema, and the spin–orbit shift", "in choosing the cells, any more or less N than a stoichiometric face has was priced at whichever end of the semiconductor's range of chemical potentials favours it least", "the search could add or remove outer atoms, so the element that meets the contact needn't be the one that usually ends this face"], "electron_barrier_eV": 0.94, "hole_barrier_eV": 2.22, "hse06_band_gap_eV": 3.15, "interface_energy_J_per_m2": 0.88, "interface_energy_with_no_reservoir_J_per_m2": 1.53, "values_are": "means over the cells", "cells_without_a_result": 0, "barrier_standard_error_eV": 0.19, "barrier_standard_error_is": "from the 0.27 eV by which such a contact's cells usually scatter", "chemical_potentials_against_the_elements_eV": {"Ga": -0.65, "N": -0.65, "Nb": -1.07, "S": -1.07}, "cells": [{"contact_face": "(0001)", "contact_strains_percent": [-3.3, -3.3], "area_angstrom2": 26.4, "formula": "Ga27N27Nb13S15", "electron_barrier_eV": 0.93, "hole_barrier_eV": 2.23, "interface_energy_J_per_m2": 0.83, "rough_electron_barrier_at_the_opposite_face_eV": -0.5, "k_mesh": [6, 6, 1], "largest_force_eV_per_angstrom": 0.186, "relaxation_settled": true, "thickest_mixed_layer_angstrom": 0.0, "contact_atoms": 28, "contact_atoms_over_3.6_angstrom_from_the_semiconductors": 21, "structure_from_the_learned_potential": {"lattice_angstrom": [[4.783, 2.761, 0.0], [-4.783, 2.761, 0.0], [3.191, -0.001, 40.383]], "species": ["Nb", "Nb", "Nb", "S", "S", "S", "Ga", "Ga", "Ga", "N", "N", "N", "Ga", "Ga", "Ga", "N", "N", "N", "Ga", "Ga", "Ga", "N", "N", "N", "Ga", "Ga", "Ga", "N", "N", "N", "Ga", "Ga", "Ga", "N", "N", "N", "Ga", "Ga", "Ga", "N", "N", "N", "Ga", "Ga", "Ga", "N", "N", "N", "Ga", "Ga", "Ga", "N", "N", "N", "Ga", "Ga", "Ga", "N", "N", "N", "Nb", "S", "S", "S", "Nb", "Nb", "Nb", "S", "S", "S", "Nb", "Nb", "Nb", "S", "S", "S", "Nb", "Nb", "Nb", "S", "S", "S"], "cartesian_positions_angstrom": [[3.192, 1.846, -14.593], [1.598, 4.607, -14.593], [0.004, 1.846, -14.593], [0.004, 5.526, -12.992], [-1.59, 2.764, -12.992], [1.598, 2.764, -12.992], [0.002, -0.004, -10.641], [-1.592, 2.757, -10.641], [1.596, 2.757, -10.641], [-3.186, 3.677, -10.07], [3.19, 3.677, -10.07], [0.002, 3.677, -10.07], [1.595, 0.916, -8.066], [-1.594, 0.916, -8.066], [0.001, 3.678, -8.066], [4.783, 2.757, -7.477], [-1.594, 2.757, -7.477], [1.595, 2.757, -7.477], [-1.593, 2.76, -5.492], [0.001, -0.001, -5.492], [1.595, 2.76, -5.492], [-3.188, 3.68, -4.886], [3.189, 3.68, -4.886], [0.0, 3.68, -4.886], [-3.188, 3.682, -2.917], [3.188, 3.682, -2.917], [0.0, 3.682, -2.917], [-1.594, 2.761, -2.277], [0.0, 0.0, -2.277], [1.594, 2.761, -2.277], [-1.594, 2.761, -0.32], [0.0, 0.0, -0.32], [1.594, 2.761, -0.32], [-3.188, 3.682, 0.32], [3.188, 3.682, 0.32], [0.0, 3.682, 0.32], [-3.188, 3.682, 2.277], [3.188, 3.682, 2.277], [0.0, 3.682, 2.277], [-1.594, 2.761, 2.917], [0.0, 0.0, 2.917], [1.594, 2.761, 2.917], [-1.593, 2.763, 4.858], [0.002, 0.004, 4.858], [1.594, 2.765, 4.858], [-3.185, 3.686, 5.515], [3.188, 3.681, 5.515], [-0.003, 3.686, 5.515], [1.604, 0.93, 7.447], [3.189, 3.675, 7.448], [-0.009, 3.692, 7.447], [-4.766, 2.775, 8.109], [-1.594, 2.746, 8.108], [1.577, 2.775, 8.109], [0.111, 0.07, 10.033], [1.486, 2.831, 10.033], [-1.593, 2.642, 10.032], [-0.094, 3.743, 10.727], [3.19, 3.579, 10.727], [1.691, 0.982, 10.729], [3.189, 1.847, 11.99], [1.566, 2.786, 13.605], [0.03, 0.026, 13.605], [-1.594, 2.736, 13.606], [-3.188, 1.849, 15.231], [3.194, 1.848, 15.223], [0.001, 1.854, 15.231], [-0.001, 3.691, 17.044], [1.6, 0.93, 17.044], [-1.592, 0.923, 17.043], [-3.185, 1.849, 18.748], [3.193, 1.849, 18.754], [0.003, 1.85, 18.748], [1.598, 2.768, 20.491], [-1.59, 2.768, 20.491], [0.004, 0.006, 20.491], [-3.185, 1.848, 22.24], [3.192, 1.848, 22.244], [0.004, 1.848, 22.24], [0.004, 3.687, 23.939], [1.598, 0.926, 23.939], [-1.59, 0.926, 23.939]]}, "structure_relaxed_in_r2scan": {"lattice_angstrom": [[4.783, 2.761, 0.0], [-4.783, 2.761, 0.0], [3.191, 0.001, 40.241]], "species": ["Nb", "Nb", "Nb", "S", "S", "S", "Ga", "Ga", "Ga", "N", "N", "N", "Ga", "Ga", "Ga", "N", "N", "N", "Ga", "Ga", "Ga", "N", "N", "N", "Ga", "Ga", "Ga", "N", "N", "N", "Ga", "Ga", "Ga", "N", "N", "N", "Ga", "Ga", "Ga", "N", "N", "N", "Ga", "Ga", "Ga", "N", "N", "N", "Ga", "Ga", "Ga", "N", "N", "N", "Ga", "Ga", "Ga", "N", "N", "N", "Nb", "S", "S", "S", "Nb", "Nb", "Nb", "S", "S", "S", "Nb", "Nb", "Nb", "S", "S", "S", "Nb", "Nb", "Nb", "S", "S", "S"], "cartesian_positions_angstrom": [[3.184, 1.854, -14.604], [1.595, 4.616, -14.604], [-0.002, 1.853, -14.604], [-0.002, 5.532, -12.999], [-1.595, 2.771, -12.997], [1.591, 2.772, -12.998], [-0.002, 0.002, -10.686], [-1.596, 2.764, -10.686], [1.593, 2.764, -10.686], [-3.19, 3.684, -10.059], [3.187, 3.684, -10.059], [-0.002, 3.684, -10.059], [1.593, 0.922, -8.092], [-1.595, 0.922, -8.092], [-0.001, 3.683, -8.092], [4.781, 2.763, -7.464], [-1.595, 2.763, -7.464], [1.593, 2.762, -7.464], [-1.595, 2.762, -5.503], [-0.0, 0.001, -5.503], [1.594, 2.762, -5.503], [-3.189, 3.683, -4.877], [3.188, 3.683, -4.877], [-0.0, 3.683, -4.877], [-3.188, 3.682, -2.917], [3.188, 3.682, -2.917], [0.0, 3.682, -2.917], [-1.594, 2.761, -2.277], [0.0, 0.0, -2.277], [1.594, 2.761, -2.277], [-1.594, 2.761, -0.32], [0.0, 0.0, -0.32], [1.594, 2.761, -0.32], [-3.188, 3.682, 0.32], [3.188, 3.682, 0.32], [0.0, 3.682, 0.32], [-3.188, 3.682, 2.277], [3.188, 3.682, 2.277], [0.0, 3.682, 2.277], [-1.594, 2.761, 2.917], [0.0, 0.0, 2.917], [1.594, 2.761, 2.917], [-1.593, 2.762, 4.876], [0.001, 0.002, 4.876], [1.594, 2.762, 4.876], [-3.186, 3.683, 5.504], [3.188, 3.681, 5.504], [-0.0, 3.685, 5.504], [1.607, 0.93, 7.466], [3.189, 3.671, 7.465], [-0.011, 3.691, 7.465], [-4.762, 2.775, 8.085], [-1.593, 2.741, 8.085], [1.576, 2.775, 8.085], [0.098, 0.06, 10.05], [1.498, 2.821, 10.05], [-1.593, 2.655, 10.052], [-0.094, 3.74, 10.695], [3.189, 3.577, 10.699], [1.69, 0.979, 10.696], [3.19, 1.852, 12.073], [1.571, 2.775, 13.65], [0.025, 0.014, 13.65], [-1.593, 2.738, 13.65], [-3.185, 1.852, 15.3], [3.191, 1.842, 15.292], [-0.002, 1.854, 15.3], [-0.006, 3.686, 17.046], [1.603, 0.925, 17.046], [-1.593, 0.911, 17.049], [-3.196, 1.85, 18.745], [3.19, 1.848, 18.765], [0.008, 1.852, 18.745], [1.593, 2.77, 20.454], [-1.593, 2.766, 20.453], [0.003, 0.009, 20.454], [-3.184, 1.848, 22.164], [3.189, 1.847, 22.158], [-0.002, 1.847, 22.164], [-0.001, 3.686, 23.857], [1.597, 0.925, 23.858], [-1.593, 0.922, 23.858]]}}, {"contact_face": "(0001)", "contact_strains_percent": [-3.3, -3.3], "area_angstrom2": 61.6, "formula": "Ga62N63Nb31S35", "electron_barrier_eV": 0.95, "hole_barrier_eV": 2.21, "interface_energy_J_per_m2": 0.94, "rough_electron_barrier_at_the_opposite_face_eV": -0.13, "k_mesh": [4, 4, 1], "largest_force_eV_per_angstrom": 0.11, "relaxation_settled": true, "thickest_mixed_layer_angstrom": 0.5, "contact_atoms": 66, "contact_atoms_over_3.6_angstrom_from_the_semiconductors": 49, "structure_from_the_learned_potential": {"lattice_angstrom": [[6.377, 5.523, 0.0], [-7.971, 2.761, 0.0], [-5.156, -0.914, 40.581]], "species": ["Nb", "Nb", "Nb", "Nb", "Nb", "Nb", "Nb", "S", "S", "S", "S", "S", "S", "S", "Ga", "Ga", "Ga", "Ga", "Ga", "Ga", "N", "N", "N", "N", "N", "N", "N", "Ga", "Ga", "Ga", "Ga", "Ga", "Ga", "Ga", "Ga", "N", "N", "N", "N", "N", "N", "N", "Ga", "Ga", "Ga", "Ga", "Ga", "Ga", "Ga", "N", "N", "N", "N", "N", "N", "N", "Ga", "Ga", "Ga", "Ga", "Ga", "Ga", "Ga", "N", "N", "N", "N", "N", "N", "N", "Ga", "Ga", "Ga", "Ga", "Ga", "Ga", "Ga", "N", "N", "N", "N", "N", "N", "N", "Ga", "Ga", "Ga", "Ga", "Ga", "Ga", "Ga", "N", "N", "N", "N", "N", "N", "N", "Ga", "Ga", "Ga", "Ga", "Ga", "Ga", "Ga", "N", "N", "N", "N", "N", "N", "N", "Ga", "Ga", "Ga", "Ga", "Ga", "Ga", "Ga", "N", "N", "N", "N", "N", "N", "N", "Ga", "Ga", "Ga", "Ga", "Ga", "Ga", "N", "N", "N", "N", "N", "N", "N", "Nb", "Nb", "Nb", "S", "S", "S", "S", "S", "S", "S", "Nb", "Nb", "Nb", "Nb", "Nb", "Nb", "Nb", "S", "S", "S", "S", "S", "S", "S", "Nb", "Nb", "Nb", "Nb", "Nb", "Nb", "Nb", "S", "S", "S", "S", "S", "S", "S", "Nb", "Nb", "Nb", "Nb", "Nb", "Nb", "Nb", "S", "S", "S", "S", "S", "S", "S"], "cartesian_positions_angstrom": [[5.196, 5.895, -14.602], [-0.705, 3.593, -14.602], [-6.129, 4.336, -14.602], [-0.263, 6.73, -14.575], [-3.629, 2.383, -14.575], [2.257, 4.711, -14.578], [-3.204, 5.529, -14.52], [-2.044, 7.086, -12.92], [-0.018, 1.845, -13.012], [3.384, 6.131, -12.974], [0.406, 5.044, -12.973], [-5.422, 2.646, -12.974], [-2.43, 3.749, -12.922], [2.84, 2.99, -12.922], [0.032, 5.48, -10.651], [3.208, 5.565, -10.652], [-1.617, 2.797, -10.716], [-4.83, 2.749, -10.654], [1.645, 2.76, -10.708], [6.356, 5.479, -10.711], [0.016, 3.643, -10.103], [-1.571, 0.946, -10.102], [1.595, 6.439, -10.068], [-6.412, 3.684, -10.103], [-1.561, 6.401, -10.043], [-3.236, 3.667, -10.042], [3.211, 3.724, -10.042], [-3.185, 5.516, -10.571], [0.004, 3.665, -8.087], [1.594, 6.439, -8.061], [-1.584, 0.926, -8.087], [-6.389, 3.682, -8.086], [-3.203, 3.671, -8.046], [3.192, 3.695, -8.045], [-1.58, 6.429, -8.046], [-3.188, 5.518, -7.472], [-0.002, -0.007, -7.483], [1.598, 2.757, -7.484], [-1.595, 2.76, -7.483], [0.011, 5.502, -7.476], [-4.802, 2.756, -7.476], [3.197, 5.536, -7.476], [-4.789, 2.76, -5.492], [-3.187, 5.521, -5.487], [-1.592, 2.76, -5.496], [0.005, 5.515, -5.492], [0.0, -0.0, -5.496], [1.595, 2.759, -5.496], [3.193, 5.528, -5.492], [-6.38, 3.681, -4.886], [3.188, 3.683, -4.889], [-3.19, 3.677, -4.889], [-1.591, 6.441, -4.889], [-1.591, 0.921, -4.886], [0.001, 3.676, -4.886], [1.595, 6.441, -4.886], [-6.377, 3.682, -2.917], [3.188, 3.682, -2.917], [-3.188, 3.682, -2.917], [-1.594, 6.443, -2.917], [-1.594, 0.92, -2.917], [0.0, 3.682, -2.917], [1.594, 6.443, -2.917], [-4.783, 2.761, -2.277], [-3.188, 5.522, -2.277], [-1.594, 2.761, -2.277], [0.0, 5.522, -2.277], [0.0, 0.0, -2.277], [1.594, 2.761, -2.277], [3.188, 5.522, -2.277], [-4.783, 2.761, -0.32], [-3.188, 5.522, -0.32], [-1.594, 2.761, -0.32], [0.0, 5.522, -0.32], [0.0, 0.0, -0.32], [1.594, 2.761, -0.32], [3.188, 5.522, -0.32], [-6.377, 3.682, 0.32], [3.188, 3.682, 0.32], [-3.188, 3.682, 0.32], [-1.594, 6.443, 0.32], [-1.594, 0.92, 0.32], [0.0, 3.682, 0.32], [1.594, 6.443, 0.32], [-6.377, 3.682, 2.277], [3.188, 3.682, 2.277], [-3.188, 3.682, 2.277], [-1.594, 6.443, 2.277], [-1.594, 0.92, 2.277], [0.0, 3.682, 2.277], [1.594, 6.443, 2.277], [-4.783, 2.761, 2.917], [-3.188, 5.522, 2.917], [-1.594, 2.761, 2.917], [0.0, 5.522, 2.917], [0.0, 0.0, 2.917], [1.594, 2.761, 2.917], [3.188, 5.522, 2.917], [-4.782, 2.756, 4.864], [-3.19, 5.524, 4.862], [-1.589, 2.77, 4.861], [0.008, 5.521, 4.862], [0.005, -0.0, 4.858], [1.597, 2.774, 4.857], [3.176, 5.529, 4.861], [-6.371, 3.694, 5.504], [3.189, 3.69, 5.511], [-3.194, 3.677, 5.513], [-1.586, 6.438, 5.5], [-1.597, 0.921, 5.481], [0.005, 3.684, 5.53], [1.585, 6.447, 5.551], [-1.619, 0.92, 7.401], [-6.366, 3.738, 7.429], [-1.567, 6.407, 7.432], [-3.196, 3.678, 7.45], [3.198, 3.703, 7.451], [0.015, 3.689, 7.482], [1.56, 6.425, 7.515], [-4.819, 2.778, 8.167], [-7.964, 2.768, 7.996], [-1.598, 2.739, 8.062], [-3.177, 5.522, 8.057], [3.196, 5.544, 8.108], [1.622, 2.788, 8.15], [-0.024, 5.5, 8.198], [-7.918, 2.763, 9.861], [-1.615, 2.769, 9.974], [-3.207, 5.507, 9.984], [3.18, 5.537, 10.063], [1.688, 2.907, 10.13], [-0.049, 5.431, 10.231], [-3.195, 3.662, 10.546], [-1.641, 6.5, 10.688], [1.572, 6.452, 10.592], [3.33, 3.758, 10.726], [-0.044, 3.548, 10.747], [-1.523, 0.853, 10.75], [-6.516, 3.79, 10.808], [-4.843, 2.789, 10.252], [-0.149, 1.717, 12.173], [5.226, 4.631, 12.188], [-2.182, 2.129, 13.737], [-1.817, 5.311, 13.722], [-4.73, 4.047, 13.744], [-7.616, 2.872, 13.859], [1.207, 6.442, 13.876], [0.766, 3.308, 13.893], [3.625, 4.48, 14.01], [2.59, 2.857, 15.485], [-2.906, 3.84, 15.356], [-2.419, 6.896, 15.51], [-0.45, 1.905, 15.503], [-0.065, 5.05, 15.424], [-5.763, 2.645, 15.481], [3.045, 6.37, 15.473], [1.882, 4.751, 17.204], [-3.574, 5.513, 17.27], [4.842, 5.921, 17.276], [-1.087, 3.571, 17.27], [-0.607, 6.714, 17.282], [1.413, 1.574, 17.294], [-4.015, 2.406, 17.298], [2.563, 3.058, 18.959], [-2.882, 3.837, 18.992], [-2.441, 6.964, 18.98], [-0.404, 1.872, 18.98], [0.076, 4.998, 18.965], [-5.848, 2.632, 18.988], [3.005, 6.179, 18.972], [0.752, 3.298, 20.711], [-4.718, 4.097, 20.715], [3.707, 4.479, 20.71], [-2.217, 2.111, 20.716], [-1.747, 5.276, 20.722], [0.288, 0.144, 20.706], [1.205, 6.449, 20.73], [2.565, 3.034, 22.464], [-2.885, 3.83, 22.459], [-2.446, 6.993, 22.463], [-0.388, 1.853, 22.457], [0.06, 4.988, 22.467], [-5.87, 2.664, 22.459], [3.051, 6.185, 22.466], [1.887, 4.748, 24.151], [-3.576, 5.535, 24.165], [4.874, 5.934, 24.179], [-1.08, 3.538, 24.176], [-0.612, 6.718, 24.146], [1.419, 1.606, 24.177], [-4.035, 2.375, 24.143]]}, "structure_relaxed_in_r2scan": {"lattice_angstrom": [[6.377, 5.523, 0.0], [-7.971, 2.761, 0.0], [-5.108, -0.874, 40.423]], "species": ["Nb", "Nb", "Nb", "Nb", "Nb", "Nb", "Nb", "S", "S", "S", "S", "S", "S", "S", "Ga", "Ga", "Ga", "Ga", "Ga", "Ga", "N", "N", "N", "N", "N", "N", "N", "Ga", "Ga", "Ga", "Ga", "Ga", "Ga", "Ga", "Ga", "N", "N", "N", "N", "N", "N", "N", "Ga", "Ga", "Ga", "Ga", "Ga", "Ga", "Ga", "N", "N", "N", "N", "N", "N", "N", "Ga", "Ga", "Ga", "Ga", "Ga", "Ga", "Ga", "N", "N", "N", "N", "N", "N", "N", "Ga", "Ga", "Ga", "Ga", "Ga", "Ga", "Ga", "N", "N", "N", "N", "N", "N", "N", "Ga", "Ga", "Ga", "Ga", "Ga", "Ga", "Ga", "N", "N", "N", "N", "N", "N", "N", "Ga", "Ga", "Ga", "Ga", "Ga", "Ga", "Ga", "N", "N", "N", "N", "N", "N", "N", "Ga", "Ga", "Ga", "Ga", "Ga", "Ga", "Ga", "N", "N", "N", "N", "N", "N", "N", "Ga", "Ga", "Ga", "Ga", "Ga", "Ga", "N", "N", "N", "N", "N", "N", "N", "Nb", "Nb", "Nb", "S", "S", "S", "S", "S", "S", "S", "Nb", "Nb", "Nb", "Nb", "Nb", "Nb", "Nb", "S", "S", "S", "S", "S", "S", "S", "Nb", "Nb", "Nb", "Nb", "Nb", "Nb", "Nb", "S", "S", "S", "S", "S", "S", "S", "Nb", "Nb", "Nb", "Nb", "Nb", "Nb", "Nb", "S", "S", "S", "S", "S", "S", "S"], "cartesian_positions_angstrom": [[5.224, 5.901, -14.58], [-0.716, 3.541, -14.574], [-6.211, 4.391, -14.582], [-0.441, 6.74, -14.568], [-3.477, 2.462, -14.582], [2.261, 4.528, -14.572], [-3.208, 5.494, -14.576], [-2.101, 7.089, -12.836], [-0.025, 1.829, -12.92], [3.367, 6.108, -13.011], [0.403, 5.042, -12.992], [-5.417, 2.632, -13.042], [-2.388, 3.768, -12.838], [2.841, 2.92, -12.838], [0.025, 5.474, -10.684], [3.215, 5.57, -10.692], [-1.606, 2.775, -10.746], [-4.843, 2.761, -10.708], [1.613, 2.767, -10.741], [6.367, 5.507, -10.75], [0.002, 3.655, -10.056], [-1.576, 0.936, -10.062], [1.593, 6.446, -10.082], [-6.402, 3.692, -10.067], [-1.56, 6.402, -10.035], [-3.249, 3.674, -10.043], [3.211, 3.733, -10.04], [-3.185, 5.524, -10.636], [-0.002, 3.67, -8.1], [1.594, 6.446, -8.099], [-1.584, 0.927, -8.104], [-6.387, 3.689, -8.106], [-3.21, 3.677, -8.085], [3.194, 3.702, -8.082], [-1.581, 6.43, -8.079], [-3.189, 5.522, -7.463], [0.001, -0.004, -7.467], [1.6, 2.765, -7.467], [-1.602, 2.764, -7.466], [0.013, 5.51, -7.465], [-4.802, 2.758, -7.466], [3.193, 5.541, -7.466], [-4.789, 2.759, -5.505], [-3.188, 5.523, -5.502], [-1.597, 2.763, -5.505], [0.006, 5.519, -5.504], [0.0, -0.002, -5.505], [1.596, 2.762, -5.505], [3.189, 5.529, -5.505], [-6.379, 3.683, -4.877], [3.19, 3.687, -4.878], [-3.194, 3.681, -4.877], [-1.591, 6.44, -4.878], [-1.592, 0.922, -4.878], [-0.0, 3.68, -4.878], [1.595, 6.443, -4.872], [-6.377, 3.682, -2.917], [3.188, 3.682, -2.917], [-3.188, 3.682, -2.917], [-1.594, 6.443, -2.917], [-1.594, 0.92, -2.917], [0.0, 3.682, -2.917], [1.594, 6.443, -2.917], [-4.783, 2.761, -2.277], [-3.188, 5.522, -2.277], [-1.594, 2.761, -2.277], [0.0, 5.522, -2.277], [0.0, 0.0, -2.277], [1.594, 2.761, -2.277], [3.188, 5.522, -2.277], [-4.783, 2.761, -0.32], [-3.188, 5.522, -0.32], [-1.594, 2.761, -0.32], [0.0, 5.522, -0.32], [0.0, 0.0, -0.32], [1.594, 2.761, -0.32], [3.188, 5.522, -0.32], [-6.377, 3.682, 0.32], [3.188, 3.682, 0.32], [-3.188, 3.682, 0.32], [-1.594, 6.443, 0.32], [-1.594, 0.92, 0.32], [0.0, 3.682, 0.32], [1.594, 6.443, 0.32], [-6.377, 3.682, 2.277], [3.188, 3.682, 2.277], [-3.188, 3.682, 2.277], [-1.594, 6.443, 2.277], [-1.594, 0.92, 2.277], [0.0, 3.682, 2.277], [1.594, 6.443, 2.277], [-4.783, 2.761, 2.917], [-3.188, 5.522, 2.917], [-1.594, 2.761, 2.917], [0.0, 5.522, 2.917], [0.0, 0.0, 2.917], [1.594, 2.761, 2.917], [3.188, 5.522, 2.917], [-4.785, 2.752, 4.875], [-3.192, 5.521, 4.875], [-1.592, 2.766, 4.875], [0.006, 5.518, 4.876], [0.005, -0.004, 4.872], [1.596, 2.77, 4.871], [3.177, 5.527, 4.874], [-6.37, 3.691, 5.498], [3.189, 3.689, 5.502], [-3.197, 3.676, 5.503], [-1.588, 6.435, 5.491], [-1.596, 0.918, 5.473], [0.003, 3.681, 5.518], [1.587, 6.444, 5.54], [-1.616, 0.915, 7.414], [-6.373, 3.732, 7.443], [-1.572, 6.412, 7.444], [-3.199, 3.674, 7.459], [3.194, 3.698, 7.465], [0.012, 3.684, 7.493], [1.565, 6.423, 7.525], [-4.818, 2.773, 8.148], [-7.967, 2.766, 7.992], [-1.602, 2.737, 8.046], [-3.178, 5.519, 8.049], [3.199, 5.537, 8.099], [1.618, 2.785, 8.126], [-0.024, 5.5, 8.171], [-7.926, 2.753, 9.885], [-1.604, 2.757, 9.986], [-3.203, 5.511, 10.003], [3.196, 5.51, 10.087], [1.673, 2.892, 10.152], [-0.054, 5.426, 10.229], [-3.202, 3.653, 10.504], [-1.628, 6.5, 10.672], [1.575, 6.442, 10.536], [3.316, 3.734, 10.726], [-0.043, 3.558, 10.719], [-1.524, 0.861, 10.72], [-6.499, 3.785, 10.744], [-4.851, 2.783, 10.246], [-0.217, 1.637, 12.249], [5.284, 4.572, 12.277], [-2.126, 2.13, 13.825], [-1.785, 5.312, 13.742], [-4.698, 4.077, 13.844], [-7.56, 2.856, 13.895], [1.266, 6.457, 13.878], [0.818, 3.32, 13.88], [3.676, 4.531, 14.106], [2.548, 2.857, 15.546], [-2.898, 3.836, 15.454], [-2.31, 6.872, 15.56], [-0.347, 1.936, 15.558], [-0.015, 5.088, 15.44], [-5.761, 2.601, 15.525], [3.026, 6.442, 15.549], [1.908, 4.78, 17.197], [-3.542, 5.544, 17.238], [4.883, 5.933, 17.255], [-1.028, 3.592, 17.27], [-0.555, 6.719, 17.31], [1.448, 1.587, 17.322], [-3.999, 2.451, 17.348], [2.65, 3.091, 18.958], [-2.82, 3.896, 18.984], [-2.405, 6.982, 18.967], [-0.366, 1.869, 18.983], [0.102, 5.006, 18.994], [-5.842, 2.677, 18.977], [3.056, 6.2, 18.979], [0.819, 3.297, 20.664], [-4.663, 4.135, 20.654], [3.736, 4.512, 20.678], [-2.187, 2.178, 20.663], [-1.708, 5.337, 20.701], [0.282, 0.172, 20.678], [1.244, 6.482, 20.75], [2.63, 3.023, 22.401], [-2.813, 3.889, 22.378], [-2.466, 7.026, 22.392], [-0.368, 1.904, 22.348], [0.071, 4.932, 22.388], [-5.877, 2.777, 22.354], [3.183, 6.222, 22.385], [1.937, 4.781, 24.038], [-3.534, 5.557, 24.217], [4.914, 5.97, 24.138], [-1.043, 3.555, 24.132], [-0.555, 6.734, 24.006], [1.442, 1.623, 24.116], [-4.013, 2.414, 24.007]]}}], "notes_on_the_results": {"notes": ["in cell 2 one or more of the contact's atoms have at least four N neighbours, as in their nitride, which the mixed layer's thickness can miss; the barrier is that of this reacted interface", "the search could add or remove atoms at the chemical potentials given, as if from a reservoir, and the interface energy includes what that gained; had the two crystals been their only source, with pure elements left over, the same cells would give 1.53 J/m², or less if those elements reacted in turn"]}, "run_times": ["structure search with the learned potential PET-MAD, 2 runs (82 to 191 atoms): 479 to 865 s each on 16 vCPUs (AMD EPYC).", "r²SCAN relaxation in our DFT code, 2 runs (82 to 191 atoms): 471 to 1,019 s each on 16 vCPUs (Intel Xeon).", "r²SCAN single point in our DFT code (82 atoms): 591 s on 16 vCPUs (Intel Xeon).", "r²SCAN single point in our DFT code (191 atoms): 313 s on 16 vCPUs (Intel Xeon)."]}